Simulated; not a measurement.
{"formula": "Sc3FeC4", "space_group": "Immm", "property": "optical response and colour of a metal", "method": {"name": "r²SCAN", "program": "dft", "known_error": "In our tests on 21 metals, its reflectance near 633 nm missed the measured one by 4 percentage points in the median, but by 19 to 28 in copper, TiN and AuAl₂, and in an earlier test by 38 in VN."}, "notes": ["The spectrum is that of independent particles, without local fields or spin–orbit coupling. The free electrons' damping isn't calculated, but taken as 0.1 eV. The transitions between bands are smeared by 0.1 eV, and their lifetimes, which would smooth peaks and dips, are left out.", "A reflectance is a flat surface's at normal incidence, and the colour is that of its mirror reflection in daylight. They and ε are means over polarisations. The film is free-standing and has that mean ε, and the sunlight is AM1.5G. The sphere is far smaller than the wavelength, and a value for a range is a mean over photon energy.", "These are the figures of the magnetic order that is given, and can change much with that order. The plasma energy and colour can be far off if the moments are false.", "The lowest plasmon is taken as the first energy at which ε₁ rises through zero with an ε₂ under 2, or under 5 if that zero is sharp. The strongest peak of energy loss can lie far higher. Over 8 eV ε₁ often grazes zero, so the plasmon can be many eV wide, and another zero could have counted. Its energy hasn't been tested against measurement.", "The remaining notes are on the crystal's structure and ground state.", "r²SCAN can give a metal moments that are too large, or that the real one lacks, and can choose the wrong order."], "structure": {"cell": {"a": 3.448, "b": 4.375, "c": 11.918}, "sites": [["Sc", "2a", 0, 0, 0], ["Sc", "4j", 0.5, 0, 0.3115], ["Fe", "2c", 0.5, 0.5, 0], ["C", "8l", 0, 0.3336, 0.3762]], "relaxed_in": "r²SCAN", "starting_structure": "a measured one from the Crystallography Open Database"}, "values": {"unscreened_plasma_energy_of_free_electrons_eV": 2.16, "polarisation_of_plasmon_and_onset": "along b", "lowest_plasmon_eV": 21.62, "interband_onset_eV": null, "reflectance_percent": {"450 nm": 39, "550 nm": 45, "633 nm": 46, "650 nm": 46}, "permittivity_at_633_nm": {"ε1": 4.1, "ε2": 16}, "interband_ε2": {"0.5 eV": 29, "0.75 eV": 22, "1 eV": 20, "1.25 eV": 21, "1.5 eV": 15, "2 eV": 16, "3 eV": 9.2, "5 eV": 8.0}, "colour_CIELAB": {"L*": 72, "a*": 1, "b*": 7, "C*": 7}, "sunlight_absorbed_by_an_opaque_piece_percent": 55, "daylight_through_a_10_nm_film_percent": 33, "width_of_hyperbolic_range_eV": null, "absorption_of_a_small_sphere_in_water_um2_per_um3": {"400 to 700 nm": 15, "700 to 1350 nm": 5.6}, "mean_interband_ε2_from_800_to_2500_nm": 21}, "ground_state": {"method": "r²SCAN", "program": "dft", "energy_above_hull_meV_per_atom": 0, "magnetic_order": "antiferromagnetic"}, "notes_on_the_results": {"notes": ["The free electrons' plasma energy is 2.16 eV (2.1 along a, 2.7 along b and 1.6 along c). The plasmon is given for light polarised along b, where the crystal conducts best. That polarisation's ε₁ first rises through zero at 0.48 eV, but with an ε₂ of 43 that is too damped to count as a plasmon. The lowest zero that is sharp, or has little loss, is the plasmon at 21.62 eV.", "For light polarised along b, the ε₂ of the transitions between bands is already over 1 at 0.3 eV, the lowest energy that is looked at, so no onset is given. A clear window, in which it stays under 1 just above the plasmon, is looked for only where the plasmon lies under 5 eV.", "At 633 nm, by axis, ε is 6.8 + 12i along a, −4.2 + 25i along b and 9.6 + 12i along c. Depending on the polarisation, it reflects 39% along a, 61% along b and 39% along c, a contrast of 22 points.", "The absorption of a small sphere of it in water has no strong, clear peak between 0.5 and 5 eV, but rises to 46 μm² per μm³ by 5 eV. The sphere's plasmon needs ε₁ near −3.5 and a small ε₂.", "From 1.83 eV to 3.22 eV, ε₁ is negative for one polarisation and positive for another, and that is the widest of several such stretches. But to count as hyperbolic it has to be larger in size than ε₂ in both, and no such range is 0.05 eV wide. Within that stretch it comes nearest at 2.40 eV, where ε is 4.6 + 6.7i along a, −5.1 + 14i along b and 5.5 + 12i along c.", "The order of its spins splits polarisations that the structure makes alike, so its contrast between polarisations and any hyperbolic range may owe something to that order, and aren't given as values."]}, "run_times": {"this_property": ["r²SCAN single point with independent-particle optics (16 atoms, 576 k-points, 99 empty bands, spin-polarised): 45 min on 16 vCPUs (AMD EPYC)."]}}